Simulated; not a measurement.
{"formula": "Pd3In", "space_group": "Pm-3m", "property": "phonon-limited electrical resistivity", "method": {"name": "Harmonic phonons and their coupling to the electrons by linear response in r²SCAN, without spin–orbit coupling, and then the Boltzmann equation, whose result our own script scales to the converged plasma energy", "program": "dft", "known_error": "In our tests it gave 0.35 to 1.6 times the measured resistivities of 37 compounds, and typically 0.85 times."}, "notes": ["The mesh of phonons stands for a supercell 12 Å wide. The electrons' smearing of 0.4 eV, with which the phonons were calculated, can hide a weak charge-density wave. For the sums over the Fermi surface, the phonons and their coupling were interpolated onto a much denser mesh.", "The wire is a square one along an edge of the cubic cell, whose walls scatter every electron diffusely. Wires in other directions may differ: in our two tests on cubic metals, they gave up to 7% more in NiAl, and about twice as much in ReO₃.", "In our tests on 20 superconductors, λ in r²SCAN was typically 1.5 times the value inferred from experiment.", "The remaining notes are on the crystal's structure and ground state.", "A real form can lie above another if it is made at high pressure or temperature. DFT can also misrank two forms, as r²SCAN puts rutile above anatase, and hcp Co above bcc."], "caution": "Some of these results are doubtful; see the notes after them.", "values": {"resistivity_300K_microohm_cm": 10, "resistivity_rise_300K_percent_per_K": 0.35, "resistivity_77K_microohm_cm": 1.9, "resistivity_of_8nm_wire_along_best_of_three_axes_300K_microohm_cm": 24, "current_weighted_mean_free_path_300K_nm": 13, "drude_lifetime_300K_fs": 17, "electronic_thermal_conductivity_by_wiedemann_franz_300K_W_per_m_K": 74, "plasma_energy_eV": 5.4, "root_mean_square_fermi_speed_1e6_m_per_s": 0.49, "states_of_both_spins_at_fermi_level_per_eV_per_atom": 0.74, "electron_phonon_coupling_lambda": 0.25, "transport_electron_phonon_coupling": 0.25, "phonon_energy_below_which_half_of_the_transport_coupling_lies_meV": 13, "phonon_energy_below_which_half_of_the_resistivity_at_77K_lies_meV": 12}, "structure": {"cell": {"a": 3.999}, "sites": [["Pd", "3c", 0, 0.5, 0.5], ["In", "1a", 0, 0, 0]], "relaxed_in": "r²SCAN", "starting_structure": "a calculated one from the Materials Project"}, "ground_state": {"method": "r²SCAN", "program": "dft", "energy_above_hull_meV_per_atom": 30, "magnetic_order": "none"}, "notes_on_the_results": {"notes": ["In μΩ cm, the resistivity is 1207 times the transport coupling, λ_tr, over the square of the plasma energy in eV, times 0.98 for how fully 300 K excites the phonons, and times 0.99 for the rest: the current favours the states that scatter least, and the bands change within kT of the Fermi level. The rise with temperature and the value at 77 K are by Ziman's formula, which at 77 K lay 10 to 80% above the full Boltzmann equation in our tests.", "The mean free path isn't scaled to the converged plasma energy, and its convergence with the mesh for the Fermi surface wasn't checked. With an eighth of the points on the mesh for the Fermi surface, the resistivity comes out 3% higher, and the wire's differs by 1%. The full mesh's density of states is within 3% of the converged one. The phonons' own mesh wasn't refined. The phonons were calculated directly at none of the wavevectors that would double the primitive cell, so an instability there could be missed.", "The remaining notes are on the crystal's structure and ground state.", "The crystal lies 30 meV per atom above another structure of this formula, one from the Materials Project in space group I4/mmm."]}, "run_times": {"this_property": ["r²SCAN single point (4 atoms, 128 k-points): 4 s on 4 vCPUs (AMD EPYC).", "r²SCAN relaxation, 2 runs (4 atoms, 2 steps): 7 s (686 k-points) and 10 s (3,456 k-points) on 4 vCPUs (AMD EPYC).", "r²SCAN DFPT electron–phonon coupling with its ground state, Boltzmann resistivity and Eliashberg equations (4 atoms, 9×9×9 k-mesh, 3×3×3 q-mesh, 24×24×24 fine k- and q-mesh): 2.6 min on 16 vCPUs (AMD EPYC).", "Together these used 43 vCPU-minutes."]}}